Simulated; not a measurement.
{"fragment": "Ni(CH3C(O)CHC(CH2)O)", "formula": "NiC5H6O2", "face": "NiSi₂(111)", "about": "Part of a network of reactions for the thermal atomic layer deposition of NiSi2 on itself. The slab was cut from the crystal at rev-vdW-DF2's lattice (a = 5.437 Å), and is 10.9 Å thick, with its lowest 50% of atoms held and Si outermost. In rev-vdW-DF2 it had the lowest surface energy of 18 endings of 9 low-index faces that aren't polar, each in its smallest cell, at chemical potentials midway between those of the film's equilibria with its two neighbouring solids. In rev-vdW-DF2's tests of this slab with Cl, CO and an adatom, a finer k-mesh than the energies' moved an energy of adsorption by up to 0.02 eV (2.5%), a wider cell (where the site was the same) by 0.009 eV (1.1%), and more held layers by 0.01 eV (1.2%), where the percentages are of those energies' mean size.", "method": "Plane-wave PAW DFT. rev-vdW-DF2 made the structures and vibrations, from starts that learned potentials proposed, and r²SCAN+rVV10, optB88-vdW and RPBE are single points on those structures. optB88-vdW is close kin to rev-vdW-DF2, so their agreement shows little, and RPBE has no dispersion, so it binds large fragments too weakly. A star marks what is adsorbed. Each fragment is alone in its cell on a clean face, where a film that grows is crowded and rough. Energies are electronic, with no zero-point energy unless they say so. The slab is Ni36Si72, with its lowest 54 atoms held, in a cell of 1.15 nm² by 30 Å, with a dipole correction. Its k-mesh is 2×2 shifted for structures and 3×3 shifted for energies, which are extrapolated from a Gaussian smearing of 0.2 eV. Each energy had a search for lower electronic states. rev-vdW-DF2's also tested for a magnet, and the other methods have spin only where it found one. Free molecules and solids were relaxed in rev-vdW-DF2 too, in cells and meshes of their own, and each method has one cutoff for them and the slab. Atoms count as bonded within 1.22 times the sum of their covalent radii plus 0.1 Å, and hollows of different stacking aren't told apart. Wavenumbers are with the slab held still, so by the reduced mass the stretch of a bond to one of its atoms is too low, by up to about half where that atom is much the lighter.", "search": "The learned potential PET-MAD relaxed 112 starts, which were made by docking it at random sites. It then tried 96 changes to the lowest. Another learned potential relaxed 144 more starts. DFT relaxed 5 of the proposed structures.", "known_errors": ["Against 9 binding energies of H, O and small molecules on Ru, Rh and Ir, derived from measurements, the mean absolute error was 0.33 eV (29% of the mean size) in rev-vdW-DF2, 0.49 (43%) in r²SCAN+rVV10, 0.33 (29%) in optB88-vdW and 0.29 (25%) in RPBE. In rev-vdW-DF2, all of them were too strong. RPBE's error is mostly that of NH₃ and two alkanes, which it binds too weakly or not at all. In rev-vdW-DF2, 7 differences between them of over 0.2 eV (0.61 on average) were 25% off, and 100% had the right sign. So rev-vdW-DF2 missed our pass mark (0.2 eV and 25%, with differences under 50% off and 85% right in sign). Trends between faces are barely tested. No measured case had a halogen, a precursor or a large ligand, or was on Mo or a compound.", "In all 26 whole reactions that were checked against tabulated enthalpies (of metal halides, carbonyls and RuO₄), all four methods put the way from the gaseous precursor to the film too far uphill, by a mean 1.6 to 1.9 eV a molecule (47% to 57% of the mean size). Their spread doesn't show this error, and how it's shared among the steps is unknown.", "A random 75 early fragments were searched again, about three times as hard and from another seed. In rev-vdW-DF2 that found a state over 0.1 eV lower (3% of a mean formation energy) in 6 of them, by at most 0.8 eV. The larger ones among them had had about 50 to 65 starts on PET-MAD, where later ones have 112."], "first_starts_that_became_something_else_on_PET-MAD": {"Ni* + CH3C(O)CHC(CH2)O*": 6, "Ni* + cyclo[C(O)CH(C(CH3)(O))CH2]*": 1}, "formation_energy_eV": {"reaction": "Ni(solid) + 5 CH4(g) + 2 H2O(g) → Ni(CH3C(O)CHC(CH2)O)* + 9 H2(g)", "rev-vdW-DF2": 3.81, "r²SCAN+rVV10": 4.43, "optB88-vdW": 3.61, "RPBE": 5.72, "range": "2.11 eV, 48% of their mean size (0.82 eV without RPBE)", "signs": "agree"}, "in_rev-vdW-DF2": {"bonded": "Ni to 3 Ni and 4 Si; O to 1 Si (×2)", "bonds_to_the_slab_Å": {"Ni1–Si(s)": [2.21, 2.29, 2.29, 2.36], "Ni1–Ni(s)": [2.56, 2.57, 2.6], "O6–Si(s)": [1.71], "O14–Si(s)": [1.71]}, "own_bonds_Å": {"Ni1–C2": 2.08, "Ni1–C5": 2.16, "C2–C5": 1.4, "C5–O6": 1.41, "C5–C7": 1.46, "C7–C9": 1.35, "C9–C10": 1.49, "C9–O14": 1.36}, "bader_charge_e": -1.82, "bader_charges_e": {"Ni1": -0.22, "C2": -0.11, "C5": 0.4, "O6": -1.29, "C7": -0.02, "C9": 0.53, "C10": 0.04, "O14": -1.35}, "work_function_eV": {"clean": 4.74, "with_it": 4.41}, "d_band_centre_of_the_bonded_atoms_when_clean_eV": -2.67, "largest_move_of_a_slab_atom_Å": 0.34, "poses_and_their_eV_above_it_on_the_structures_mesh": [["Ni to 3 Ni and 4 Si; O to 1 Si (×2)", 0.0], ["Ni to 3 Ni and 4 Si; C to 1 Si (×2); O to 1 Si", 0.25], ["Ni to 3 Ni and 4 Si; C to 1 Si; O to 1 Si", 0.29], ["Ni to 3 Ni and 4 Si; C to 1 Si (×2); O to 1 Si (×2)", 0.36]], "structure_Å": "Ni1 0.00 0.00 0.59; C2 0.45 -0.35 2.59; H3 1.27 -1.06 2.61; H4 -0.46 -0.60 3.14; C5 0.73 1.00 2.36; O6 2.03 1.36 1.96; C7 -0.06 2.12 2.87; H8 0.53 2.85 3.44; C9 -1.38 2.37 2.75; C10 -2.07 3.50 3.43; H11 -2.91 3.12 4.04; H12 -2.50 4.20 2.69; H13 -1.38 4.06 4.09; O14 -2.23 1.65 1.96; Si(s) 0.01 0.00 -1.63; Ni(s) 1.95 -1.09 -0.74; Ni(s) 0.02 2.20 -0.74; Ni(s) -1.94 -1.08 -0.70; Si(s) 0.00 -2.23 0.04; Si(s) -1.94 1.20 0.33; Si(s) 2.01 1.19 0.25"}, "run_times": ["a search for a fragment's poses with the learned potential PET-MAD (122 atoms): 1,271 s on 16 vCPUs (Intel Xeon).", "relaxations with a learned potential, and not DFT (122 atoms): 28 s on one shared H100.", "rev-vdW-DF2 relaxation of a slab, 6 runs (108 to 122 atoms): 33 to 508 s each on 16 vCPUs (AMD EPYC, Intel Xeon).", "rev-vdW-DF2 single point on a slab, with a search for lower electronic states, 3 runs (108 to 122 atoms): 26 to 1,223 s each on 16 vCPUs (AMD EPYC, Intel Xeon).", "r²SCAN+rVV10 single point on a slab, with a search for lower electronic states, 2 runs (108 to 122 atoms): 154 to 395 s each on 16 vCPUs (AMD EPYC).", "optB88-vdW single point on a slab, with a search for lower electronic states, 2 runs (108 to 122 atoms): 47 to 76 s each on 16 vCPUs (AMD EPYC).", "RPBE single point on a slab, with a search for lower electronic states, 2 runs (108 to 122 atoms): 34 to 86 s each on 16 vCPUs (AMD EPYC).", "rev-vdW-DF2 force constants of an adsorbate by finite differences in the DFT code, 3 runs (122 atoms): 536 to 853 s each on 16 vCPUs (AMD EPYC)."]}